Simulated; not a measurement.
{"formula": "ZrCl2", "space_group": "R3m", "property": "relaxed structure and ground state", "method": {"name": "PBE0", "program": "dft", "in_general": "The crystal is relaxed with density functional theory in a plane-wave PAW code, using PBE0, a hybrid functional with a quarter of exact exchange, with spin. DFT starts from a learned potential's guess (PET-MAD or PET-OMat) where that lies near the starting structure, and from the starting structure too where the guess goes far. A few collinear magnetic orders are tried wherever a moment survives, and the relaxation keeps the starting symmetry unless such an order lowers it. All this is at 0 K, for perfectly ordered crystals, without zero-point energy, spin–orbit coupling, a Hubbard U or long-range dispersion forces. Here r²SCAN relaxes each crystal first and searches its magnetic orders. PBE0 then relaxes it again on a coarser k-mesh, and its energy is corrected to the usual mesh by the change that r²SCAN shows between the two. In HSE06, where we tested it, that leaves an error of about 2 meV per atom in an insulator, and up to 20 in a metal. Where both functionals give a crystal no moments and a gap of over 0.15 eV, and r²SCAN shows that the coarser mesh displaces its structure, that is corrected in the same way."}, "structure": {"cell": {"a": 3.386, "c": 22.313}, "sites": [["Zr", "3a", 0, 0, 0], ["Cl", "3a", 0, 0, 0.257], ["Cl", "3a", 0, 0, 0.4097]], "relaxed_in": "PBE0", "starting_structure": "a measured one from the Crystallography Open Database", "before_relaxation": {"space_group": "R3m", "cell": {"a": 3.382, "c": 19.38}, "sites": [["Zr", "3a", 0, 0, 0], ["Cl", "3a", 0, 0, 0.246], ["Cl", "3a", 0, 0, 0.421]]}}, "values": {"volume_Å3_per_atom": 24.62, "density_g_per_cm3": 3.65, "formation_energy_eV_per_atom": -1.853, "band_gap_eV": 2.12, "least_direct_gap_eV": 2.87, "magnetic_order": "none"}, "measured": ["Measured at an unlisted temperature: a = 3.382 Å and c = 19.380 Å (Vestnik Moskovskogo Universiteta, Khimiya 14, 67, 1973; COD 1530902). The relaxed volume is 15.4% larger. In the measured cell, the relaxed fractional coordinates put every atom within 0.22 Å of its measured place."], "notes_on_the_results": {"notes": ["Relaxed ZrCl₂: space group R3m, 3 atoms in the primitive cell, 24.62 Å³ per atom, 3.65 g/cm³", "Neighbours: Zr has 6 Cl at 2.59 Å and 6 Zr at 3.39 Å [ZrCl₆ trigonal prism]. Cl1 has 3 Zr at 2.59 Å. Cl2 has 3 Zr at 2.59 Å.", "The strongest bonds, judged by their lengths, form layers, and the shortest contact between those is Cl–Cl at 4.48 Å.", "Formation energy: −1.853 eV per atom, from hcp Zr (space group P6_3/mmc) and Cl₂ molecules.", "Magnetism: no moments. No lower state with moments came from a search in r²SCAN.", "r²SCAN had relaxed the crystal to 22.56 Å³ per atom.", "Band gap (PBE0): 2.12 eV, indirect, from a point near k = (0.33, 0.34, 0.5) to a point near k = (0.13, 0.12, 0). The least direct gap is 2.87 eV, at a point near k = (0.1, 0.1, 0). On this structure r²SCAN's gap is 1.09 eV, and its least direct gap is 1.74 eV. Here k is in the reciprocal axes of the conventional cell."]}, "run_times": {"this_calculation": ["r²SCAN single point, 5 runs: from 1 s (3 atoms, 100 k-points, light settings) to 16 s (3 atoms, 196 k-points, spin-polarised) on 4 vCPUs (Intel Xeon), summing to 35 s.", "r²SCAN relaxation, 2 runs (3 atoms): 16 s (578 k-points, 4 steps) and 26 s (196 k-points, 7 steps) on 4 vCPUs (Intel Xeon).", "PBE0 relaxation, 2 runs (3 atoms, 100 k-points): 13 s (2 steps) and 94 s (10 steps) on 16 vCPUs (AMD EPYC).", "r²SCAN single point with band energies, 2 runs (3 atoms, 121 k-points): 4 s (bands at 26 k-points) and 8 s (bands at 96 k-points) on 4 vCPUs (Intel Xeon).", "PBE0 single point with band energies (3 atoms, 256 k-points, bands at 4 k-points): 20 s on 16 vCPUs (AMD EPYC).", "Together these used 40 vCPU-minutes."]}}